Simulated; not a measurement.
{"property": "capture of carriers at a defect's level", "host": "4H-SiC", "formula": "SiC", "space_group": "P6_3mc", "defect": "Co on a site of Si", "symbol": "Co_Si", "level": "(+1/0)", "lies_on": "the hexagonal site of Si", "series": ["Capture at the levels of Co_Si in 4H-SiC", "Capture at the (+1/0) level of Co_Si in 4H-SiC, alone and with a neighbouring defect", "Capture at the (+1/0) level of defects on a site of Si in 4H-SiC", "Capture at the (+1/0) level of Co on a group-IV site, in several hosts"], "method": "Every value is calculated by DFT, and not measured, in our plane-wave PAW DFT code. Each is under its method's name: the screened hybrid HSE06; DD-r²SCAN, which is r²SCAN with a share of 1/ε∞ = 0.151 of unscreened exact exchange; the middle-range hybrid HISS; or plain r²SCAN, whose gap is too narrow. The cell has 160 sites, on r²SCAN's lattice, with a shifted 2×2×2 k-mesh and smooth cutoffs centred on 390 eV (HSE06 and HISS) and 510 eV (DD-r²SCAN and r²SCAN). Each charge's start came from a search of many sites, shapes and spins in r²SCAN and HSE06. HSE06 relaxed those starts. To find two states that a downhill path joins, one charge's structure is then given the other charge and relaxed. Each method relaxed both states at those spins, and followed each along the line through the minima, with closed shells kept unpolarised. Lower electronic states were searched for at both minima's structures, and not at the other points. The points take a looser SCF tolerance than the default, which moved a test's energy by under 0.2 meV. Where the carrier leaves its orbital on the defect, the difference of the two curves is extended as a straight line. Levels have Kumagai and Oba's correction (Phys. Rev. B 89, 195205), and count from that method's own band edges. The ions beyond the cell are added, as a second vibration that a point charge displaces, to the relaxation energies, Huang–Rhys factors, light, barriers and cross-sections. Cross-sections follow Alkauskas, Yan and Van de Walle (Phys. Rev. B 90, 075202), on each method's anharmonic curves. All take HSE06's electron–phonon coupling with the bands within 26 meV of the edge, uncorrected for the cell's charge, and a point charge's Sommerfeld factor at HSE06's harmonic mean mass. That analysis is by our own code. There is no spin–orbit coupling, dispersion term, vibrational entropy or narrowing of the gap by vibrations.", "lab_check": {"result": "This kind missed most of the marks that were set before it was compared with measurements. Only its levels passed. The figures are HSE06's, mostly for Si, Ge and GaN, and no gate oxide or silicon nitride was checked.", "levels": "Passed in HSE06 and DD-r²SCAN, and missed in the other two. 55 of 57 were found, and missed by 0.13 eV on average (10% of the gap), and by up to 0.67. DD-r²SCAN's missed by 0.13, HISS's by 0.18 and r²SCAN's by 0.28. Differences within a host missed by 0.14 eV, which is 90% of their mean size, though those over 0.2 eV had the right sign in 93% of pairs. The only three in oxides (Ga₂O₃ and ZnO) were all about 0.4 eV too shallow (34 to 71% of their depth). HSE06's gaps of GaN and AlN are 8% too narrow, and the other hybrids' 5 to 16% too wide. Oxides' gaps may be further off.", "relaxation_energies": "Missed. 20 were too large by 0.17 eV on average (53% of the measured mean), as an offset and not a factor, and the other hybrids' were larger still. In GaN about 0.07 eV of that comes from how the measured ones are defined. Changes within a host were good to 28%, and those over 0.1 eV had the right sign in 96% of pairs. Ten phonon energies were 37% too low, largely as they leave out the ions beyond the cell.", "light": "Missed. All 16 energies were too low, by 0.45 eV on average (17%; DD-r²SCAN's missed by 12% and HISS's by 11%) and by up to 1.3 in ZnO, though changes over 0.2 eV within a host all had the right sign. Ten widths in GaN were within 11% on average, but their order was unreliable.", "cross_sections": "Missed badly. 30 of 44 got a value. The 16 that release under three times their relaxation energy were off by a median factor of 10, and by up to 10⁵. The other 14 were off by a median factor of about 6,000, and by up to 10¹⁰ or more, nearly all too low, as were all 7 at attractive centres.", "barriers": "Missed. The cross-sections' own had a value for only 11, which missed by 0.02 eV on average, or as much as their size. Of the 16 classical barriers on the curves, 8 were under 0.1 eV, and the rest were 0.12 to 2.3 eV. So a high barrier or a small cross-section here doesn't show that the real capture is slow."}, "known_error": "A random sample, of 69 levels of 25 defects, was repeated in HSE06 in a cell about twice as large, at one k-point. In gaps over 2 eV the levels moved by 0.3% of the gap on average, the relaxation energies by 1.5% of their mean and the barriers by 5% of theirs. In narrower gaps those were 1.3%, 7% and 27%, the last mostly in a few cases. Cross-sections typically moved under twofold, but at worst by over 10⁵ (in Ge). By the later, fuller set of those repeats, about one in nine distances between the minima, and one in seven Huang–Rhys factors, moved by 10% or more. Searching 26 crossings in all coordinates changed their barriers by about 20% of their mean, and lowered 5 by over 0.1 eV. In a small cell, VASP's HSE06 repeated 172 sums of the two relaxation energies to 0.3% of their mean in the wider gaps, and to 0.5% in the narrower. In one more it ended in another electronic state, and was 55% higher. A barrier that rests on an extended curve is rough. Searching 47 defects again, with three times the random moves, found a state that was over 0.1 eV lower at 5 of their 154 stable charges (3%), all in oxides.", "definitions": "Q is the mass-weighted distance along the straight line from the higher charge's minimum (x = 0) to the lower's (x = 1). A charge's relaxation energy is its energy at the other's structure above its own minimum. Its phonon energy is from the cell's curvature along Q about that minimum, and its Huang–Rhys factor counts the phonons in its relaxation. A barrier on the curves is the least classical energy at which the two states meet, with the carrier at its band's edge. Tunnelling or a crossing off the line can make a real activation energy far lower, and a repulsive centre's field adds to it. Marcus's is (released − λ)²/4λ, for the mean relaxation energy λ, where the two are within twofold. A capture is inverted if it releases more than the final charge's relaxation energy. Light's energies are vertical ones, between the level and that band's edge. They're given where they lie in the gap and both charges keep the carrier on the defect, and don't show that it glows. A width is at half height, for a Gaussian. It takes one vibration along the line for all those in the cell, and so is narrower than they would give wherever soft and stiff ones both take part. A cross-section is for direct capture by many phonons alone, into one final structure, and is the coefficient over √(3kT/m), with the density-of-states mass. It leaves out capture through excited or hydrogen-like states, other vibrations, Auger capture and light, so a real one can be far larger. The carrier is taken to be in its band, though many oxides trap holes by themselves. A host's atom between the sites, with an empty site beside it, has sometimes just swung aside by about 1 Å, with its bonds whole. A small v is a vacancy.", "notes_with_values_in_HSE06_unless_they_name_another_method": ["Some of these results are doubtful; see the notes after them."], "band_gap_eV": {"HSE06": 3.14, "DD-r²SCAN": 3.5, "HISS": 3.68, "r²SCAN": 2.61}, "level_above_valence_band_eV": {"HSE06": 0.83, "DD-r²SCAN": 0.95, "HISS": 0.85, "r²SCAN": 0.79}, "distance_between_the_minima_u½Å": {"HSE06": 0.9, "DD-r²SCAN": 0.88, "HISS": 0.8, "r²SCAN": 0.74}, "longest_move_of_an_atom_Å": {"HSE06": 0.12, "DD-r²SCAN": 0.11, "HISS": 0.06, "r²SCAN": 0.09}, "part_of_each_relaxation_energy_from_ions_beyond_the_cell_eV": 0.09, "states": [{"charge": 1, "net_spin_μB": 0, "structure_in_HSE06": "One Co lies on a 4-fold site of Si, with 4 C at 1.86 to 1.88 Å.", "relaxation_energy_eV": {"HSE06": 0.44, "DD-r²SCAN": 0.44, "HISS": 0.32, "r²SCAN": 0.3}, "phonon_energy_meV": {"HSE06": 61, "DD-r²SCAN": 63, "HISS": 54, "r²SCAN": 57}, "Huang_Rhys_factor": {"HSE06": 6.5, "DD-r²SCAN": 6.4, "HISS": 5.0, "r²SCAN": 4.5}}, {"charge": 0, "net_spin_μB": 1, "structure_in_HSE06": "One Co lies on a 4-fold site of Si, with 4 C at 1.93 to 1.95 Å.", "relaxation_energy_eV": {"HSE06": 0.43, "DD-r²SCAN": 0.43, "HISS": 0.33, "r²SCAN": 0.32}, "phonon_energy_meV": {"HSE06": 59, "DD-r²SCAN": 60, "HISS": 57, "r²SCAN": 60}, "Huang_Rhys_factor": {"HSE06": 6.5, "DD-r²SCAN": 6.4, "HISS": 5.0, "r²SCAN": 4.6}}], "electron_capture": {"reaction": "Co_Si(+1) + e⁻ → Co_Si(0)", "centre": "attractive", "energy_released_eV": {"HSE06": 2.31, "DD-r²SCAN": 2.55, "HISS": 2.83, "r²SCAN": 1.82}, "barrier_rests_on_an_extended_curve_in": "HSE06, DD-r²SCAN, HISS and r²SCAN", "barrier_on_the_curves_eV": {"DD-r²SCAN": "over 2.5", "HISS": "over 2.5"}, "Marcus's_barrier_eV": {"HSE06": 2.02, "DD-r²SCAN": "over 2.5", "HISS": "over 2.5", "r²SCAN": 1.84}, "emitted_light_eV": {"HSE06": 1.88, "DD-r²SCAN": 2.12, "HISS": 2.5, "r²SCAN": 1.5}, "its_width_at_0_K_eV": {"HSE06": 0.41, "DD-r²SCAN": 0.42, "HISS": 0.37, "r²SCAN": 0.37}, "absorbed_light_that_frees_the_carrier_eV": {"HSE06": 2.76, "DD-r²SCAN": 2.99, "HISS": 3.15, "r²SCAN": 2.12}, "doubts_on_the_cross_section": "In HSE06 the capture releases over three times its relaxation energy, where one vibration gives far too little, and other routes usually take over. An attractive centre often captures much faster through its hydrogen-like states.", "direct_multiphonon_cross_section_at_300_K_cm²": {"HSE06": "under 1e-24", "DD-r²SCAN": "under 1e-24", "HISS": "under 1e-24", "r²SCAN": 1.5e-22}, "in_HSE06": {"coupling_eV_per_u½Å": 0.036, "coupling_taken_at": "Co_Si(0)", "Sommerfeld_factor_at_300_K": 9.5}}, "hole_capture": {"reaction": "Co_Si(0) + h⁺ → Co_Si(+1)", "centre": "neutral", "energy_released_eV": {"HSE06": 0.83, "DD-r²SCAN": 0.95, "HISS": 0.85, "r²SCAN": 0.79}, "barrier_on_the_curves_eV": {"HSE06": 0.08}, "Marcus's_barrier_eV": {"HSE06": 0.09, "DD-r²SCAN": 0.15, "HISS": 0.21, "r²SCAN": 0.18}, "emitted_light_eV": {"HSE06": 0.38, "DD-r²SCAN": 0.51, "HISS": 0.53, "r²SCAN": 0.48}, "its_width_at_0_K_eV": {"HISS": 0.36, "r²SCAN": 0.35}, "absorbed_light_that_frees_the_carrier_eV": {"HSE06": 1.26, "DD-r²SCAN": 1.38, "HISS": 1.18, "r²SCAN": 1.11}, "doubts_on_the_cross_section": "The coupling along the line is very weak, as it is where symmetry forbids it, so other vibrations, or a band just past the edge, may carry the capture.", "direct_multiphonon_cross_section_at_300_K_cm²": {"HSE06": 2.8e-19, "DD-r²SCAN": 1.1e-19, "HISS": 3.2e-20, "r²SCAN": 4.7e-20}, "its_range_among_the_hybrids_in_decades": 0.9, "in_HSE06": {"coupling_eV_per_u½Å": 0.0006, "coupling_taken_at": "Co_Si(+1)", "Sommerfeld_factor_at_300_K": 1.0, "coefficient_at_300_K_cm³_per_s": 2.5e-12, "cross_section_cm²": {"150 K": 3.3e-19, "450 K": 2.8e-19}, "its_activation_energy_near_300_K_eV": 0.0}}, "agreement_between_methods": {"the_level_lies": {"in the gap's lower half": "HSE06, DD-r²SCAN, HISS and r²SCAN"}, "the_lower_barrier_on_the_curves_is": {"the hole's": "HSE06, DD-r²SCAN, HISS and r²SCAN"}, "the_electron's_capture_is": {"inverted": "HSE06, DD-r²SCAN, HISS and r²SCAN"}, "the_hole's_capture_is": {"inverted": "HSE06, DD-r²SCAN, HISS and r²SCAN"}, "range_of_λ_among_the_hybrids_as_percent_of_its_mean": 28}, "atoms_in_HSE06": {"orbital_that_takes_the_carrier": "By Löwdin's projections at x = 0.5 and one k-point, which can make like atoms differ, it has 41% on Co1 (mostly d) and 27% on C4 (mostly p), and 3% on the half of the atoms that is furthest from the defect.", "bonds_and_near_distances_that_change_most_Å_from_+1_to_0": ["C4–Co1 1.883 → 1.954", "C1–Co1 1.864 → 1.928", "C2–Co1 1.865 → 1.928", "C3–Co1 1.865 → 1.928", "Si2–C4 1.910 → 1.851", "C4–Si1 1.910 → 1.851"], "columns": "atom | place at x = 0, in Å from the defect's middle | move to x = 1, in Å | moments at x = 0 and 1, in μB | Bader charges likewise", "nearest_atoms": ["Co1 | 0.00 0.00 0.00 | 0.00 0.00 0.04 | 0.00 1.39 | 0.81 0.88", "C1 | -1.52 -0.88 -0.61 | -0.03 -0.02 -0.05 | 0.00 -0.12 | -2.20 -2.32", "C2 | 1.53 -0.88 -0.61 | 0.03 -0.02 -0.05 | 0.00 -0.12 | -2.20 -2.32", "C3 | 0.00 1.76 -0.61 | 0.00 0.03 -0.05 | 0.00 -0.12 | -2.20 -2.32", "C4 | 0.00 0.00 1.88 | 0.00 0.00 0.12 | 0.00 0.06 | -2.22 -2.57", "Si1 | 0.00 1.80 2.52 | 0.00 -0.03 0.03 | 0.00 0.01 | 2.85 2.87", "Si2 | -1.56 -0.90 2.52 | 0.03 0.02 0.03 | 0.00 0.01 | 2.85 2.87"]}, "curves_in_HSE06": {"columns": "x | Q in u½Å | the cell's energy in eV above its own minimum, of Co_Si(+1) | of Co_Si(0). Brackets mark a point that the curve leaves out, as one charge's electrons are changing their state there or before it, and a dash one that wasn't obtained.", "points": ["-2.61 | -2.33 | 2.604 | –", "-1.93 | -1.73 | 1.405 | –", "-1.27 | -1.14 | 0.605 | –", "-0.62 | -0.56 | 0.143 | (0.776)", "0.00 | 0.00 | 0.000 | 0.341", "0.25 | 0.22 | 0.023 | 0.190", "0.50 | 0.45 | 0.090 | 0.084", "0.75 | 0.67 | 0.201 | 0.021", "1.00 | 0.90 | 0.355 | 0.000", "1.65 | 1.48 | 0.948 | 0.138", "2.35 | 2.10 | 1.900 | 0.600", "3.06 | 2.74 | 3.179 | 1.403", "3.80 | 3.40 | 4.832 | 2.605"]}, "host_crystal": {"primitive_cell_Å": ["3.0779 0.0000 0.0000", "-1.5390 2.6655 0.0000", "0.0000 0.0000 10.0772"], "supercell_matrix": [[0, 4, 0], [2, -1, -1], [-5, -2, 0]], "nearest_image_Å": 12.3, "means_over_directions_in_r²SCAN": {"optical_permittivity": 6.64, "static_permittivity": 10.0, "mean_longitudinal_optical_phonon_meV": 121}, "masses_of_one_band_and_valley_in_HSE06": {"electron": {"density_of_states": 0.35, "harmonic_mean": 0.34}, "hole": {"density_of_states": 1.6, "harmonic_mean": 0.68}}}, "notes_on_the_results": {"notes_with_values_in_HSE06_unless_they_name_another_method": ["At the other charge's structure Co_Si(+1) has a lower electronic state than the one whose values are given: by 0.06 eV in HSE06 (net spin 0 μB) and 0.08 eV in DD-r²SCAN (net spin 0 μB)."]}, "run_times": ["HSE06 relaxation and search for lower electronic states in our DFT code, 3 runs (160 atoms): 41 to 55 s each on one H100.", "HSE06 in our DFT code: both charges' relaxations, the points of both curves, and the searches for lower electronic states (160 atoms): 388 s on one H100.", "HSE06 relaxation of the perfect supercell, and band edges in the primitive cell, in our DFT code (160 atoms): 12 s on one H200.", "HSE06 electron–phonon couplings with the band edges in our DFT code (160 atoms): 118 s on one H100.", "DD-r²SCAN in our DFT code: both charges' relaxations, the points of both curves, and the searches for lower electronic states (160 atoms): 420 s on one H100.", "DD-r²SCAN relaxation of the perfect supercell, and band edges in the primitive cell, in our DFT code (160 atoms): 15 s on one H200.", "HISS in our DFT code: both charges' relaxations, the points of both curves, and the searches for lower electronic states (160 atoms): 381 s on one H100.", "HISS relaxation of the perfect supercell, and band edges in the primitive cell, in our DFT code (160 atoms): 33 s on one H200.", "r²SCAN in our DFT code: both charges' relaxations, the points of both curves, and the searches for lower electronic states (160 atoms): 1,798 s on 32 vCPUs (AMD EPYC 9755).", "r²SCAN relaxation of the perfect supercell, and band edges in the primitive cell, in our DFT code (160 atoms): 17 s on 32 vCPUs (AMD EPYC)."]}